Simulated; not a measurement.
{"formula": "TaON", "space_group": "I4_1md", "property": "Seebeck coefficient against doping and temperature", "of": {"carriers": "holes"}, "method": {"name": "Boltzmann equation at a constant relaxation time, on HSE06's bands with spin–orbit coupling, as our own script fitted them to its levels and r²SCAN's", "program": "The DFT code and BoltzTraP2 26.3.1", "known_error": "In our only tests with gaps over 1 eV in r²SCAN, on three oxides and TiCoSb, whose gaps reach 2.2 eV, it fell short of all 14 measured coefficients, typically by a third."}, "notes": ["BoltzTraP2 interpolated the bands from 159 k-points that symmetry leaves distinct, and misses further points near the edges by about 1 meV.", "Each mass is that of one parabolic band with as many holes and the same conductivity or Seebeck coefficient.", "The values without an axis are for grains of all orientations side by side.", "While one sign of carrier conducts, the coefficient depends on how the relaxation time changes with energy, and not on its length. The second set of values has scattering in proportion to the density of states, which in doped crystals missed measurements by more, nearly always falling short, and sometimes had the wrong sign.", "Doping only moves the Fermi level in the static crystal's bands, which is crude at 10²¹ per cm³. Phonon drag and polarons are left out, and whether the crystal can be so doped or so heated isn't calculated.", "The remaining notes are on the crystal's structure and ground state.", "The gap in r²SCAN is typically 20 to 30% too narrow, by our tests."], "caution": "Some of these results are doubtful; see the notes after them.", "structure": {"cell": {"a": 3.907, "c": 10.279}, "sites": [["Ta", "4a", 0, 0, 0], ["O", "4a", 0, 0, 0.2279], ["N", "4a", 0, 0, 0.8112]], "relaxed_in": "r²SCAN", "starting_structure": "a calculated one from the Alexandria database"}, "values": {"net_doping_per_cm3": [1e+18, 1e+19, 1e+20, 1e+21], "seebeck_coefficient_microvolt_per_K": {"300 K": [495, 299, 124, 35], "600 K": [587, 390, 202, 82], "900 K": [656, 458, 267, 130]}, "seebeck_coefficient_with_scattering_by_density_of_states_microvolt_per_K": {"300 K": [444, 251, 86, 1], "600 K": [532, 334, 148, 7], "900 K": [584, 386, 194, 31]}, "seebeck_coefficient_by_axis_microvolt_per_K": {"a": {"300 K": [494, 298, 124, 35], "600 K": [587, 390, 202, 81], "900 K": [655, 458, 267, 129]}, "c": {"300 K": [497, 301, 126, 35], "600 K": [590, 393, 204, 84], "900 K": [659, 461, 270, 131]}}, "conductivity_over_relaxation_time_1e18_per_ohm_m_s": {"300 K": [0.045, 0.45, 4.4, 34], "600 K": [0.042, 0.42, 4.1, 32], "900 K": [0.037, 0.37, 3.6, 28]}, "conductivity_over_relaxation_time_by_axis_1e18_per_ohm_m_s": {"a": {"300 K": [0.057, 0.57, 5.5, 42], "600 K": [0.053, 0.53, 5.1, 39], "900 K": [0.046, 0.46, 4.5, 34]}, "c": {"300 K": [0.023, 0.23, 2.2, 18], "600 K": [0.021, 0.21, 2.1, 17], "900 K": [0.019, 0.19, 1.9, 14]}}, "fermi_level_below_the_valence_band_top_eV": {"300 K": [-0.08, -0.02, 0.07, 0.31], "600 K": [-0.23, -0.1, 0.03, 0.28], "900 K": [-0.4, -0.22, -0.02, 0.23]}, "conductivity_mass_in_electron_masses": {"300 K": [0.62, 0.62, 0.64, 0.83], "600 K": [0.66, 0.67, 0.68, 0.89], "900 K": [0.76, 0.76, 0.78, 1.0]}, "seebeck_mass_in_electron_masses": {"300 K": [1.0, 1.0, 1.0, 1.2], "600 K": [1.0, 1.0, 1.1, 1.4], "900 K": [1.2, 1.2, 1.2, 1.7]}, "highest_power_factor_over_relaxation_time_1e10_W_per_m_K2_s": {"300 K": 6.8, "600 K": 21, "900 K": 46}, "doping_at_that_power_factor_per_cm3": {"300 K": 8e+19, "600 K": 1e+21, "900 K": 1e+21}, "seebeck_coefficient_at_that_power_factor_microvolt_per_K": {"300 K": 137, "600 K": 82, "900 K": 130}, "with_a_coefficient_of_at_least_100_microvolt_per_K": {"highest_power_factor_over_relaxation_time_1e10_W_per_m_K2_s": {"600 K": 19}, "doping_at_that_power_factor_per_cm3": {"600 K": 3e+20}, "seebeck_coefficient_at_that_power_factor_microvolt_per_K": {"600 K": 125}}, "gap_of_these_bands_eV": 2.64}, "ground_state": {"method": "r²SCAN", "program": "dft", "energy_above_hull_meV_per_atom": 74, "magnetic_order": "none"}, "notes_on_the_results": {"notes": ["The bands are r²SCAN's, corrected by a fit to HSE06's own levels at 60 k-points. Near the edges the fit misses a point that is left out of it by about 1 meV, on average.", "The bands have a gap of 2.64 eV, against a gap of 1.94 eV in r²SCAN with spin–orbit coupling.", "Within 0.3 eV of their top, the valence bands have maxima at the zone-boundary point k = (0, 0, 1) (one valley, shared by 2 bands). Here k is in the reciprocal axes of the conventional cell. Valleys with a barrier of under 15 meV between them count as one.", "The highest power factor is sought among the dopings of 10¹⁷ to 10²¹ per cm³ that give the coefficient the carriers' own sign, and leave the Fermi level within 0.5 eV of the gap. At 600 and 900 K it is still rising at one of those limits. At 600 K its coefficient is under 100 μV/K in size, so the carriers' own conduction of heat would leave a poor thermoelectric.", "The remaining notes are on the crystal's structure and ground state.", "The crystal lies 74 meV per atom above another structure of this formula, a measured one (COD 1525454) in space group P2_1/c."]}, "run_times": {"this_property": ["r²SCAN+SOC single point with band energies, 3 runs (6 atoms, 128 k-points): from 20 s (bands at 12 k-points) to 34 s (bands at 60 k-points) on 4 vCPUs (Intel Xeon), summing to 86 s.", "r²SCAN+SOC single point with band energies (6 atoms, 128 k-points, bands at 77 k-points): 13 s on 16 vCPUs (Intel Xeon).", "Gaussian-process model of a hybrid's correction to the bands, 3 runs: 1 s each on 4 vCPUs (AMD EPYC), summing to 3 s.", "HSE06+SOC single point with band energies, 2 runs (6 atoms, 75 k-points, light settings): 48 s (bands at 20 k-points) and 96 s (bands at 28 k-points) on 16 vCPUs (Intel Xeon).", "BoltzTraP2, band interpolation and Boltzmann transport (6 atoms, 10 bands, 159 irreducible k-points): 5 s on 4 vCPUs (AMD EPYC).", "BoltzTraP2, band interpolation and search for valleys (6 atoms, 10 bands, 159 irreducible k-points): 3 s on 4 vCPUs (AMD EPYC).", "Together these used 48 vCPU-minutes."]}}